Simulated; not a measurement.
{"series": "Cu adatoms on W(110), under strain", "what_changes": "the biaxial strain", "about": "These values are gathered from the members' own records, and the series may have further members that aren't given here. A pair of members is compared in the methods that have both. The methods disagree on it if two put it in opposite orders, each by more than any stated margin, and it's otherwise too close to tell if one is within that margin. Signs are counted likewise. A percentage is null where the mean size is within the margin. Agreement between methods doesn't show that they're right.", "quantities": [{"quantity": "barrier for hopping, in the easiest direction, in eV", "methods_and_checks": [{"for": ["3% of biaxial compression", "1.5% of biaxial compression", "1.5% of biaxial tension", "3% of biaxial tension"], "about": "Plane-wave PAW in the DFT code. Sites and paths were searched on a learned potential that was corrected to each member's first method, and were converged in every semilocal one, while any hybrid's values are single points. A barrier for hopping is the highest saddle on the lowest route that was found from the adatom's lowest site to a copy of it, less that site's energy. On flat faces, mostly of metals, r²SCAN+rVV10's barriers have a median error of 26% against 87 measurements, which misses our mark of 20%. No strained, capped, alloyed or partly covered metal was among them."}, {"for": ["no strain"], "about": "Plane-wave PAW in the DFT code. Sites and paths were searched on a learned potential that was corrected to each member's first method, and were converged in every semilocal one, while any hybrid's values are single points. A barrier for hopping is the highest saddle on the lowest route that was found from the adatom's lowest site to a copy of it, less that site's energy. On flat faces, mostly of metals, r²SCAN+rVV10's barriers have a median error of 26% against 87 measurements, which misses our mark of 20%."}], "members": [{"member": "3% of biaxial compression", "r²SCAN+rVV10": 0.306, "PBEsol": 0.304, "RPBE": 0.245}, {"member": "1.5% of biaxial compression", "r²SCAN+rVV10": 0.315, "PBEsol": 0.316, "RPBE": 0.251}, {"member": "no strain", "r²SCAN+rVV10": 0.324, "PBEsol": 0.328, "RPBE": 0.258}, {"member": "1.5% of biaxial tension", "r²SCAN+rVV10": 0.338, "PBEsol": 0.341, "RPBE": 0.267}, {"member": "3% of biaxial tension", "r²SCAN+rVV10": 0.355, "PBEsol": 0.357, "RPBE": 0.276}], "agreement": {"margin": 0.02, "all methods": {"on_each_member's_sign": {"agree": 5, "disagree": 0}, "on_each_pair's_order": {"agree": 3, "disagree": 0, "too_close_to_tell": 7}}, "PBEsol against r²SCAN+rVV10": {"on_each_member's_sign": {"agree": 5, "disagree": 0}, "on_each_pair's_order": {"agree": 5, "disagree": 0, "too_close_to_tell": 5}, "mean_difference": 0.0016, "mean_absolute_difference_as_percent_of_the_mean_size": 0.7, "mean_absolute_difference_in_changes_between_members_as_percent_of_their_mean_size": 11.6}, "RPBE against r²SCAN+rVV10": {"on_each_member's_sign": {"agree": 5, "disagree": 0}, "on_each_pair's_order": {"agree": 3, "disagree": 0, "too_close_to_tell": 7}, "mean_difference": -0.0682, "mean_absolute_difference_as_percent_of_the_mean_size": 20.8, "mean_absolute_difference_in_changes_between_members_as_percent_of_their_mean_size": 35.5}}}, {"quantity": "adsorption energy, in eV", "methods_and_checks": ["Plane-wave PAW in the DFT code. Sites and paths were searched on a learned potential that was corrected to each member's first method, and were converged in every semilocal one, while any hybrid's values are single points. An adsorption energy is from the clean slab and the free atom, and is negative where the atom binds. Against 26 measured adsorption energies of metal atoms, nearly all on metals, r²SCAN+rVV10's median error is 26% (0.53 eV; always guessing the measured median gives 15%), and it binds too strongly in 21. That misses our mark of 10%."], "members": [{"member": "3% of biaxial compression", "r²SCAN+rVV10": -3.857, "PBEsol": -3.81, "RPBE": -3.033}, {"member": "1.5% of biaxial compression", "r²SCAN+rVV10": -3.905, "PBEsol": -3.847, "RPBE": -3.06}, {"member": "no strain", "r²SCAN+rVV10": -3.934, "PBEsol": -3.89, "RPBE": -3.088}, {"member": "1.5% of biaxial tension", "r²SCAN+rVV10": -3.974, "PBEsol": -3.932, "RPBE": -3.122}, {"member": "3% of biaxial tension", "r²SCAN+rVV10": -3.999, "PBEsol": -3.955, "RPBE": -3.133}], "agreement": {"margin": 0.02, "all methods": {"on_each_member's_sign": {"agree": 5, "disagree": 0}, "on_each_pair's_order": {"agree": 9, "disagree": 0, "too_close_to_tell": 1}}, "PBEsol against r²SCAN+rVV10": {"on_each_member's_sign": {"agree": 5, "disagree": 0}, "on_each_pair's_order": {"agree": 10, "disagree": 0}, "mean_difference": 0.047, "mean_absolute_difference_as_percent_of_the_mean_size": 1.2, "mean_absolute_difference_in_changes_between_members_as_percent_of_their_mean_size": 9.9}, "RPBE against r²SCAN+rVV10": {"on_each_member's_sign": {"agree": 5, "disagree": 0}, "on_each_pair's_order": {"agree": 9, "disagree": 0, "too_close_to_tell": 1}, "mean_difference": 0.847, "mean_absolute_difference_as_percent_of_the_mean_size": 21.5, "mean_absolute_difference_in_changes_between_members_as_percent_of_their_mean_size": 25.8}}}]}